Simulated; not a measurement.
{"formula": "ErYMgS4", "space_group": "Imma", "property": "refractive index and optical absorption", "method": {"name": "r²SCAN by independent particles, moved to HSE06's gap, without excitons, local fields, phonons or spin–orbit coupling", "program": "our DFT code", "known_error": "We have no test with 4f electrons held in the core, and in our tests on 54 other crystals with direct gaps over 1.2 eV, it missed the refractive index measured below the gap by 3% on average."}, "notes": ["The 4f electrons of Er are held in the core, so every transition from or to them is missing, and the real crystal can absorb light below these onsets.", "The onsets share the error of HSE06's gap. In our tests on six semiconductors with 4f electrons in the core, HSE06's gap was narrower than the measured one, mostly an edge of absorption, by 0.35 eV on average and by up to 0.6.", "The remaining notes are on the crystal's structure and ground state.", "Er is calculated as trivalent, with its 4f electrons held in the core, so their moment and levels are left out. Its PAW file is pslibrary's, regenerated with an added f projector that was set by agreement with VASP.", "The gap in r²SCAN is usually too narrow, but the 4f levels that are left out, above all Pr's and Tb's, can really lie inside a wide gap, and make the real one narrower still."], "values": {"refractive_index_at_long_wavelengths": 2.24, "electronic_permittivity": 5.01, "refractive_index_at_589_nm": 2.35, "refractive_index_at_589_nm_by_polarisation": {"along a": 2.35, "along b": 2.34, "along c": 2.35}, "birefringence_at_long_wavelengths": 0.002, "birefringence_at_589_nm": 0.003, "abbe_number": 15, "onset_of_direct_absorption_at_1_per_μm_eV": 3.55, "onset_above_band_gap_eV": 0.77, "onset_of_direct_absorption_at_10_per_μm_eV": 3.91, "direct_absorption_at_589_nm_per_μm": 0, "efficiency_of_an_ideal_solar_cell_0.5_μm_thick_by_direct_absorption_percent": 1.3}, "structure": {"cell": {"a": 7.832, "b": 7.856, "c": 11.094}, "sites": [["Er", "4c", 0.25, 0.25, 0.25], ["Y", "4a", 0, 0, 0], ["Mg", "4e", 0, 0.25, 0.6252], ["S", "8h", 0, 0.0112, 0.2464], ["S", "8i", 0.2422, 0.25, 0.006]], "relaxed_in": "r²SCAN", "starting_structure": "a calculated one from the Alexandria database"}, "ground_state": {"method": "r²SCAN", "program": "our DFT code", "energy_above_hull_meV_per_atom": 5, "magnetic_order_without_4f_moments": "none"}, "notes_on_the_results": {"notes": ["Every transition is moved up by 0.50 eV, which makes the least direct gap 2.78 eV, as in HSE06. That is also its band gap.", "The transition across r²SCAN's least direct gap, at Γ, is weak: its Kane energy 2|p|²/m is 0.04 eV, as a mean over polarisations. That is summed over the 3 transitions within about 0.03 eV of the lowest. The first transition at that point whose mean Kane energy is 1 eV or more lies 1.07 eV higher.", "Direct absorption that is under 1 per μm, but can still matter in a thick piece, begins at the least direct gap of 2.78 eV.", "Up to 10 eV, the mean ε₂, smoothed by 0.1 eV, has peaks of 6.4 at 4.7 eV and 9.2 at 7.6 eV.", "Sunlight (AM1.5G) offers 3.2 mA/cm² above the band gap of 2.78 eV, of which a film 500 nm thick on a mirror, with no reflection at its front, absorbs 0.6. With only the radiative loss of a perfect absorber with that gap, a film's efficiency would be 1.3%."]}, "run_times": {"this_property": ["Our DFT code, HSE06 single point with band energies (14 atoms, 3×3×3 k-mesh, bands at 4 k-points): 82 s on 16 vCPUs (Intel Xeon).", "Our DFT code, r²SCAN single point with independent-particle optics (14 atoms, 48 k-points, 139 bands, k·p interpolation between the k-points): 1.7 min on 4 vCPUs (Intel Xeon).", "Our DFT code, r²SCAN single point with independent-particle optics (14 atoms, 48 k-points, 1 k-point for the optics, 45 empty bands): 25 s on 4 vCPUs (Intel Xeon).", "Together these used 30 vCPU-minutes."]}}